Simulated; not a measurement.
{"formula": "TiCoIr2", "space_group": "P4/mmm", "property": "magnetocrystalline anisotropy and orbital moments", "method": {"name": "r²SCAN with spin–orbit coupling, in the projected form, by second variation, summed by tetrahedra", "program": "dft", "known_error": "On 20 ferromagnetic metals in our tests, given their measured structures and orders, it had the measured easy direction for 16 and the anisotropy constant within a factor of two for 10, but another order can reverse its sign. r²SCAN has no unique form for spins that can tilt. On 60 random magnets with small cells, in the DFT code but with smearing, older PAW data and coarser k-meshes, the spin–orbit part in its multicollinear form, which we trust less, differed from the projected form's by a median of 21%, and had the other sign for 6. In the projected form, second variation came within 10% of self-consistent runs for 56 of the 58 of those that had both."}, "notes": ["With so heavy an element, second variation can be a third off a self-consistent result.", "The anisotropy is for 0 K, and includes the dipolar energy. We haven't tested the orbital moments against measurements.", "The remaining notes are on the crystal's structure and ground state.", "r²SCAN puts the magnetic metals Cr, Fe and Co too low in energy beside many of their compounds, so one that has been made can seem unstable, most of all where that element is among its competing phases.", "r²SCAN can give a metal moments that are too large, or that the real one lacks, and can choose the wrong order."], "values": {"anisotropy_constant_MJ_per_m3": 3.47, "anisotropy_energy_meV_per_magnetic_atom": 1.2, "easy_axis": "c", "direction_is_clear_of_the_k_point_error": true, "orbital_moments_μB": {"spins along c": {"Co": 0.065}, "spins along a": {"Co": 0.05}}}, "structure": {"cell": {"a": 3.857, "c": 3.638}, "sites": [["Ti", "1a", 0, 0, 0], ["Co", "1c", 0.5, 0.5, 0], ["Ir", "2e", 0, 0.5, 0.5]], "relaxed_in": "r²SCAN", "starting_structure": "a calculated one from the Alexandria database"}, "ground_state": {"method": "r²SCAN", "program": "dft", "energy_above_hull_meV_per_atom": 38, "magnetic_order": "antiferromagnetic"}, "notes_on_the_results": {"notes": ["In the calculated order, spins are parallel out to 3.64 Å, and opposed in all of the Co–Co pairs at 3.86 Å and in all at 5.30 Å. The real crystal's pattern can be another.", "Spin–orbit coupling is added to the collinear state by second variation. In r²SCAN the spin moments within atomic spheres are Co ±1.61 μB.", "The easy axis is c. Spins at right angles to it, along a, cost 1.17 meV per magnetic atom more, so K = 3.47 MJ/m³, to within about 0.18 from the k-points and how they are summed.", "In meV per magnetic atom, the energy along a less that along c is made of +1.07 from spin–orbit coupling in second variation with smearing, +0.10 from removing the smearing and +0.01 from the dipolar fields between the atoms (without a sample's shape). Half the change in each element's spin–orbit energy is Ti +0.00, Co −0.44, Ir +1.58. That splits what two elements cause together equally between them, and would add up to the first part if second order were exact.", "Orbital moments are means over a site's atoms, projected on orthogonalised (Löwdin) atomic orbitals, in second variation, and positive where parallel to the atom's spin.", "The dipolar part is summed over the spin density of the run without spin–orbit coupling. It leaves out each atom's field on itself, taking an atom to be all the points that lie nearest to it.", "In its projected form, r²SCAN sees the spin density only along the direction that is being tested, so a tilt of the spins away from that direction has no exchange field.", "The finest k-mesh has 3,456 points. The directions' energies are summed on it by tetrahedra, which have no smearing but converge more slowly with the k-mesh. The density, the spin and orbital moments and the elements' shares have a Gaussian smearing of 0.1 eV. The PAW data and the cutoff, of 627 eV, are the defaults of the DFT code."]}, "run_times": {"this_property": ["r²SCAN single point (8 atoms, 432 k-points, spin-polarised): 25 s on 4 vCPUs (Intel Xeon).", "NumPy and SciPy, dipolar sum over the spin density: 5 s on 4 vCPUs (Intel Xeon).", "r²SCAN single point with force-theorem magnetic anisotropy, continued from the converged state (8 atoms, 432 k-points, 3,456-point k-mesh for the non-self-consistent bands, spin-polarised): 3.9 min on 4 vCPUs (Intel Xeon).", "Together these used 18 vCPU-minutes."]}}